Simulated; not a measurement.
{"series": "A free film of a compound in the phase polar orthorhombic (Pca2₁) with (010) faces, 6 layers of cations thick, at its crystal's own lattice, with 1 × (O added as a peroxide) on each face of the cell", "what_changes": "the compound", "about": "These values are gathered from the members' own records, and the series may have further members that aren't given here. A pair of members is compared in the methods that have both. The methods disagree on it if two put it in opposite orders, each by more than any stated margin, and it's otherwise too close to tell if one is within that margin. Signs are counted likewise. A percentage is null where the mean size is within the margin. Agreement between methods doesn't show that they're right.", "quantities": [{"quantity": "the mean surface energy of its two faces, against free O2 at 0 K, in J/m²", "methods_and_checks": ["Single points, in VASP unless another code is named, on r²SCAN+rVV10 structures that the learned potential PET-MAD searched, at 0 K with static nuclei. One-shot HSE06 is HSE06's energy and levels on r²SCAN+rVV10's orbitals, without self-consistency. It hasn't been checked against measurements. A search with twice the effort, from another seed, found a lower form, by over 0.02 J/m², in 3 of 34 films with an ending or moved ions that keep their phase. The largest gain was 0.09 J/m², or 8% of their mean surface energy. The records give the forms so found, but a film with no such start may have missed as much."], "members": [{"member": "HfO2", "note": "The bare film that its change counts from is only metastable, 0.44 J/m² over one that has left the phase, in r²SCAN+rVV10.", "r²SCAN+rVV10": 2.343, "r²SCAN": 2.125, "PBEsol": 1.96, "LDA": 2.098, "one-shot HSE06": 2.072, "HSE06": 2.064}, {"member": "ZrO2", "note": "The bare film that its change counts from is only metastable, 0.37 J/m² over one that has left the phase, in r²SCAN+rVV10.", "r²SCAN+rVV10": 2.114, "r²SCAN": 1.918, "PBEsol": 1.778, "LDA": 1.916, "one-shot HSE06": 1.906, "HSE06": 1.898}, {"member": "Hf0.5Zr0.5O2", "note": "The bare film that its change counts from is only metastable, 0.40 J/m² over one that has left the phase, in r²SCAN+rVV10.", "r²SCAN+rVV10": 2.218, "r²SCAN": 2.012, "PBEsol": 1.861, "LDA": 1.997, "one-shot HSE06": 1.981, "HSE06": 1.973}], "agreement": {"margin": 0.02, "all methods": {"on_each_member's_sign": {"agree": 3, "disagree": 0}, "on_each_pair's_order": {"agree": 3, "disagree": 0}}, "r²SCAN against r²SCAN+rVV10": {"on_each_member's_sign": {"agree": 3, "disagree": 0}, "on_each_pair's_order": {"agree": 3, "disagree": 0}, "mean_difference": -0.207, "mean_absolute_difference_as_percent_of_the_mean_size": 9.3, "mean_absolute_difference_in_changes_between_members_as_percent_of_their_mean_size": 9.6}, "PBEsol against r²SCAN+rVV10": {"on_each_member's_sign": {"agree": 3, "disagree": 0}, "on_each_pair's_order": {"agree": 3, "disagree": 0}, "mean_difference": -0.359, "mean_absolute_difference_as_percent_of_the_mean_size": 16.1, "mean_absolute_difference_in_changes_between_members_as_percent_of_their_mean_size": 20.5}, "LDA against r²SCAN+rVV10": {"on_each_member's_sign": {"agree": 3, "disagree": 0}, "on_each_pair's_order": {"agree": 3, "disagree": 0}, "mean_difference": -0.221, "mean_absolute_difference_as_percent_of_the_mean_size": 9.9, "mean_absolute_difference_in_changes_between_members_as_percent_of_their_mean_size": 20.5}, "one-shot HSE06 against r²SCAN+rVV10": {"on_each_member's_sign": {"agree": 3, "disagree": 0}, "on_each_pair's_order": {"agree": 3, "disagree": 0}, "mean_difference": -0.239, "mean_absolute_difference_as_percent_of_the_mean_size": 10.7, "mean_absolute_difference_in_changes_between_members_as_percent_of_their_mean_size": 27.5}, "HSE06 against r²SCAN+rVV10": {"on_each_member's_sign": {"agree": 3, "disagree": 0}, "on_each_pair's_order": {"agree": 3, "disagree": 0}, "mean_difference": -0.247, "mean_absolute_difference_as_percent_of_the_mean_size": 11.1, "mean_absolute_difference_in_changes_between_members_as_percent_of_their_mean_size": 27.5}}}, {"quantity": "the film's energy over the compound's usual crystal, against free O2 at 0 K, in meV per cation", "methods_and_checks": ["Single points, in VASP unless another code is named, on r²SCAN+rVV10 structures that the learned potential PET-MAD searched, at 0 K with static nuclei. One-shot HSE06 is HSE06's energy and levels on r²SCAN+rVV10's orbitals, without self-consistency. It hasn't been checked against measurements. A search with twice the effort, from another seed, found a lower form, by over 0.02 J/m², in 3 of 34 films with an ending or moved ions that keep their phase. The largest gain was 0.09 J/m², or 8% of their mean surface energy. The records give the forms so found, but a film with no such start may have missed as much."], "members": [{"member": "HfO2", "note": "The bare film that its change counts from is only metastable, 0.44 J/m² over one that has left the phase, in r²SCAN+rVV10.", "r²SCAN+rVV10": 686.3, "r²SCAN": 643.5, "PBEsol": 596.6, "LDA": 623.1, "one-shot HSE06": 639.3, "HSE06": 637.7}, {"member": "ZrO2", "note": "The bare film that its change counts from is only metastable, 0.37 J/m² over one that has left the phase, in r²SCAN+rVV10.", "r²SCAN+rVV10": 624.4, "r²SCAN": 584.8, "PBEsol": 548.3, "LDA": 574.4, "one-shot HSE06": 594.0, "HSE06": 592.1}, {"member": "Hf0.5Zr0.5O2", "note": "The bare film that its change counts from is only metastable, 0.40 J/m² over one that has left the phase, in r²SCAN+rVV10.", "r²SCAN+rVV10": 651.6, "r²SCAN": 610.6, "PBEsol": 569.6, "LDA": 595.1, "one-shot HSE06": 613.5, "HSE06": 611.8}], "agreement": {"margin": 3.0, "all methods": {"on_each_member's_sign": {"agree": 3, "disagree": 0}, "on_each_pair's_order": {"agree": 3, "disagree": 0}}, "r²SCAN against r²SCAN+rVV10": {"on_each_member's_sign": {"agree": 3, "disagree": 0}, "on_each_pair's_order": {"agree": 3, "disagree": 0}, "mean_difference": -41.1, "mean_absolute_difference_as_percent_of_the_mean_size": 6.3, "mean_absolute_difference_in_changes_between_members_as_percent_of_their_mean_size": 5.2}, "PBEsol against r²SCAN+rVV10": {"on_each_member's_sign": {"agree": 3, "disagree": 0}, "on_each_pair's_order": {"agree": 3, "disagree": 0}, "mean_difference": -82.6, "mean_absolute_difference_as_percent_of_the_mean_size": 12.6, "mean_absolute_difference_in_changes_between_members_as_percent_of_their_mean_size": 22.0}, "LDA against r²SCAN+rVV10": {"on_each_member's_sign": {"agree": 3, "disagree": 0}, "on_each_pair's_order": {"agree": 3, "disagree": 0}, "mean_difference": -56.6, "mean_absolute_difference_as_percent_of_the_mean_size": 8.6, "mean_absolute_difference_in_changes_between_members_as_percent_of_their_mean_size": 21.3}, "one-shot HSE06 against r²SCAN+rVV10": {"on_each_member's_sign": {"agree": 3, "disagree": 0}, "on_each_pair's_order": {"agree": 3, "disagree": 0}, "mean_difference": -38.5, "mean_absolute_difference_as_percent_of_the_mean_size": 5.9, "mean_absolute_difference_in_changes_between_members_as_percent_of_their_mean_size": 26.8}, "HSE06 against r²SCAN+rVV10": {"on_each_member's_sign": {"agree": 3, "disagree": 0}, "on_each_pair's_order": {"agree": 3, "disagree": 0}, "mean_difference": -40.2, "mean_absolute_difference_as_percent_of_the_mean_size": 6.2, "mean_absolute_difference_in_changes_between_members_as_percent_of_their_mean_size": 26.3}}}, {"quantity": "the film's gap, in eV", "methods_and_checks": ["Single points, in VASP unless another code is named, on r²SCAN+rVV10 structures that the learned potential PET-MAD searched, at 0 K with static nuclei. One-shot HSE06 is HSE06's energy and levels on r²SCAN+rVV10's orbitals, without self-consistency. The crystals' ionisation energies in HSE06, one-shot or self-consistent, against 9 from photoemission on oxides and GaN: 7% off on average (our mark is 10%), and 3 are too large in size; the changes between them are 71% off (mark 50%), and 24 of 27 go the right way. This missed our marks. A search with twice the effort, from another seed, found a lower form, by over 0.02 J/m², in 3 of 34 films with an ending or moved ions that keep their phase. The largest gain was 0.09 J/m², or 8% of their mean surface energy. The records give the forms so found, but a film with no such start may have missed as much. One-shot gaps are wider than self-consistent ones by 10% in TiO2, 32% in CeO2, and within 5% of them in our other compounds that had both."], "members": [{"member": "HfO2", "note": "The bare film that its change counts from is only metastable, 0.44 J/m² over one that has left the phase, in r²SCAN+rVV10.", "r²SCAN+rVV10": 4.39, "one-shot HSE06": 5.81, "HSE06": 5.68}, {"member": "ZrO2", "note": "The bare film that its change counts from is only metastable, 0.37 J/m² over one that has left the phase, in r²SCAN+rVV10.", "r²SCAN+rVV10": 3.76, "one-shot HSE06": 5.12, "HSE06": 5.0}, {"member": "Hf0.5Zr0.5O2", "note": "The bare film that its change counts from is only metastable, 0.40 J/m² over one that has left the phase, in r²SCAN+rVV10.", "r²SCAN+rVV10": 4.01, "one-shot HSE06": 5.39, "HSE06": 5.28}], "agreement": {"margin": 0.05, "all methods": {"on_each_member's_sign": {"agree": 3, "disagree": 0}, "on_each_pair's_order": {"agree": 3, "disagree": 0}}, "one-shot HSE06 against r²SCAN+rVV10": {"on_each_member's_sign": {"agree": 3, "disagree": 0}, "on_each_pair's_order": {"agree": 3, "disagree": 0}, "mean_difference": 1.39, "mean_absolute_difference_as_percent_of_the_mean_size": 34.2, "mean_absolute_difference_in_changes_between_members_as_percent_of_their_mean_size": 9.5}, "HSE06 against r²SCAN+rVV10": {"on_each_member's_sign": {"agree": 3, "disagree": 0}, "on_each_pair's_order": {"agree": 3, "disagree": 0}, "mean_difference": 1.27, "mean_absolute_difference_as_percent_of_the_mean_size": 31.3, "mean_absolute_difference_in_changes_between_members_as_percent_of_their_mean_size": 7.9}}}, {"quantity": "the crystal's ionisation energy through the film's faces, as their mean, in eV", "methods_and_checks": ["Single points, in VASP unless another code is named, on r²SCAN+rVV10 structures that the learned potential PET-MAD searched, at 0 K with static nuclei. One-shot HSE06 is HSE06's energy and levels on r²SCAN+rVV10's orbitals, without self-consistency. The crystals' ionisation energies in HSE06, one-shot or self-consistent, against 9 from photoemission on oxides and GaN: 7% off on average (our mark is 10%), and 3 are too large in size; the changes between them are 71% off (mark 50%), and 24 of 27 go the right way. This missed our marks. A search with twice the effort, from another seed, found a lower form, by over 0.02 J/m², in 3 of 34 films with an ending or moved ions that keep their phase. The largest gain was 0.09 J/m², or 8% of their mean surface energy. The records give the forms so found, but a film with no such start may have missed as much. One-shot gaps are wider than self-consistent ones by 10% in TiO2, 32% in CeO2, and within 5% of them in our other compounds that had both."], "members": [{"member": "HfO2", "note": "The bare film that its change counts from is only metastable, 0.44 J/m² over one that has left the phase, in r²SCAN+rVV10.", "r²SCAN+rVV10": 7.82, "one-shot HSE06": 8.58, "HSE06": 8.6}, {"member": "ZrO2", "note": "The bare film that its change counts from is only metastable, 0.37 J/m² over one that has left the phase, in r²SCAN+rVV10.", "r²SCAN+rVV10": 7.68, "one-shot HSE06": 8.43, "HSE06": 8.45}, {"member": "Hf0.5Zr0.5O2", "note": "The bare film that its change counts from is only metastable, 0.40 J/m² over one that has left the phase, in r²SCAN+rVV10.", "r²SCAN+rVV10": 7.72, "one-shot HSE06": 8.47, "HSE06": 8.48}], "agreement": {"margin": 0.05, "all methods": {"on_each_member's_sign": {"agree": 3, "disagree": 0}, "on_each_pair's_order": {"agree": 2, "disagree": 0, "too_close_to_tell": 1}}, "one-shot HSE06 against r²SCAN+rVV10": {"on_each_member's_sign": {"agree": 3, "disagree": 0}, "on_each_pair's_order": {"agree": 2, "disagree": 0, "too_close_to_tell": 1}, "mean_difference": 0.753, "mean_absolute_difference_as_percent_of_the_mean_size": 9.7, "mean_absolute_difference_in_changes_between_members_as_percent_of_their_mean_size": 7.1}, "HSE06 against r²SCAN+rVV10": {"on_each_member's_sign": {"agree": 3, "disagree": 0}, "on_each_pair's_order": {"agree": 2, "disagree": 0, "too_close_to_tell": 1}, "mean_difference": 0.77, "mean_absolute_difference_as_percent_of_the_mean_size": 9.9, "mean_absolute_difference_in_changes_between_members_as_percent_of_their_mean_size": 14.3}}}, {"quantity": "the energy of the change from the bare film, against free O2 at 0 K, in eV for each (O added as a peroxide)", "methods_and_checks": ["Single points, in VASP unless another code is named, on r²SCAN+rVV10 structures that the learned potential PET-MAD searched, at 0 K with static nuclei. One-shot HSE06 is HSE06's energy and levels on r²SCAN+rVV10's orbitals, without self-consistency. It hasn't been checked against measurements. A search with twice the effort, from another seed, found a lower form, by over 0.02 J/m², in 3 of 34 films with an ending or moved ions that keep their phase. The largest gain was 0.09 J/m², or 8% of their mean surface energy. The records give the forms so found, but a film with no such start may have missed as much."], "members": [{"member": "HfO2", "note": "The bare film that its change counts from is only metastable, 0.44 J/m² over one that has left the phase, in r²SCAN+rVV10.", "r²SCAN+rVV10": 0.021, "r²SCAN": 0.073, "PBEsol": 0.073, "LDA": -0.054, "one-shot HSE06": 0.227, "HSE06": 0.224}, {"member": "ZrO2", "note": "The bare film that its change counts from is only metastable, 0.37 J/m² over one that has left the phase, in r²SCAN+rVV10.", "r²SCAN+rVV10": 0.035, "r²SCAN": 0.092, "PBEsol": 0.116, "LDA": -0.023, "one-shot HSE06": 0.264, "HSE06": 0.256}, {"member": "Hf0.5Zr0.5O2", "note": "The bare film that its change counts from is only metastable, 0.40 J/m² over one that has left the phase, in r²SCAN+rVV10.", "r²SCAN+rVV10": 0.028, "r²SCAN": 0.084, "PBEsol": 0.094, "LDA": -0.045, "one-shot HSE06": 0.246, "HSE06": 0.24}], "agreement": {"margin": 0.03, "all methods": {"on_each_member's_sign": {"agree": 0, "disagree": 2, "too_close_to_tell": 1}, "on_each_pair's_order": {"agree": 0, "disagree": 0, "too_close_to_tell": 3}}, "r²SCAN against r²SCAN+rVV10": {"on_each_member's_sign": {"agree": 1, "disagree": 0, "too_close_to_tell": 2}, "on_each_pair's_order": {"agree": 0, "disagree": 0, "too_close_to_tell": 3}, "mean_difference": 0.055, "mean_absolute_difference_as_percent_of_the_mean_size": null, "mean_absolute_difference_in_changes_between_members_as_percent_of_their_mean_size": null}, "PBEsol against r²SCAN+rVV10": {"on_each_member's_sign": {"agree": 1, "disagree": 0, "too_close_to_tell": 2}, "on_each_pair's_order": {"agree": 0, "disagree": 0, "too_close_to_tell": 3}, "mean_difference": 0.0663, "mean_absolute_difference_as_percent_of_the_mean_size": null, "mean_absolute_difference_in_changes_between_members_as_percent_of_their_mean_size": null}, "LDA against r²SCAN+rVV10": {"on_each_member's_sign": {"agree": 0, "disagree": 0, "too_close_to_tell": 3}, "on_each_pair's_order": {"agree": 0, "disagree": 0, "too_close_to_tell": 3}, "mean_difference": -0.0687, "mean_absolute_difference_as_percent_of_the_mean_size": null, "mean_absolute_difference_in_changes_between_members_as_percent_of_their_mean_size": null}, "one-shot HSE06 against r²SCAN+rVV10": {"on_each_member's_sign": {"agree": 1, "disagree": 0, "too_close_to_tell": 2}, "on_each_pair's_order": {"agree": 0, "disagree": 0, "too_close_to_tell": 3}, "mean_difference": 0.218, "mean_absolute_difference_as_percent_of_the_mean_size": null, "mean_absolute_difference_in_changes_between_members_as_percent_of_their_mean_size": null}, "HSE06 against r²SCAN+rVV10": {"on_each_member's_sign": {"agree": 1, "disagree": 0, "too_close_to_tell": 2}, "on_each_pair's_order": {"agree": 0, "disagree": 0, "too_close_to_tell": 3}, "mean_difference": 0.212, "mean_absolute_difference_as_percent_of_the_mean_size": null, "mean_absolute_difference_in_changes_between_members_as_percent_of_their_mean_size": null}}}, {"quantity": "the mean surface stress, in N/m", "methods_and_checks": ["Single points, in VASP unless another code is named, on r²SCAN+rVV10 structures that the learned potential PET-MAD searched, at 0 K with static nuclei. One-shot HSE06 is HSE06's energy and levels on r²SCAN+rVV10's orbitals, without self-consistency. It hasn't been checked against measurements. A search with twice the effort, from another seed, found a lower form, by over 0.02 J/m², in 3 of 34 films with an ending or moved ions that keep their phase. The largest gain was 0.09 J/m², or 8% of their mean surface energy. The records give the forms so found, but a film with no such start may have missed as much."], "members": [{"member": "HfO2", "note": "The bare film that its change counts from is only metastable, 0.44 J/m² over one that has left the phase, in r²SCAN+rVV10.", "r²SCAN+rVV10": 3.86}, {"member": "ZrO2", "note": "The bare film that its change counts from is only metastable, 0.37 J/m² over one that has left the phase, in r²SCAN+rVV10.", "r²SCAN+rVV10": 3.81}, {"member": "Hf0.5Zr0.5O2", "note": "The bare film that its change counts from is only metastable, 0.40 J/m² over one that has left the phase, in r²SCAN+rVV10.", "r²SCAN+rVV10": 3.74}]}, {"quantity": "the polar shift in the film's middle, as a percentage of the crystal's", "methods_and_checks": ["Single points, in VASP unless another code is named, on r²SCAN+rVV10 structures that the learned potential PET-MAD searched, at 0 K with static nuclei. One-shot HSE06 is HSE06's energy and levels on r²SCAN+rVV10's orbitals, without self-consistency. It hasn't been checked against measurements. A search with twice the effort, from another seed, found a lower form, by over 0.02 J/m², in 3 of 34 films with an ending or moved ions that keep their phase. The largest gain was 0.09 J/m², or 8% of their mean surface energy. The records give the forms so found, but a film with no such start may have missed as much."], "members": [{"member": "HfO2", "note": "The bare film that its change counts from is only metastable, 0.44 J/m² over one that has left the phase, in r²SCAN+rVV10.", "r²SCAN+rVV10": 95.0}, {"member": "ZrO2", "note": "The bare film that its change counts from is only metastable, 0.37 J/m² over one that has left the phase, in r²SCAN+rVV10.", "r²SCAN+rVV10": 94.0}, {"member": "Hf0.5Zr0.5O2", "note": "The bare film that its change counts from is only metastable, 0.40 J/m² over one that has left the phase, in r²SCAN+rVV10.", "r²SCAN+rVV10": 93.0}]}]}